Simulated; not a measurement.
{"formula": "Co2Fe3Sn(PO4)6", "space_group": "P1", "property": "Mössbauer parameters", "of": {"nucleus": "119Sn"}, "method": {"name": "r²SCAN", "program": "dft", "known_error": "In our tests its isomer shifts missed 27 measured ones by 0.12 mm/s on average, and its splittings were typically a quarter off, and too large for tin(II)."}, "notes": ["The parameters are for atoms at rest. Velocities are for the γ ray of 23.87 keV. They are calculated without the U, on the structure and in the magnetic order that r²SCAN+U gave. The splitting has the sign of eQVzz, for the excited level's tabulated quadrupole moment Q of −132 mb (Stone, IAEA, INDC(NDS)-0833, 2021).", "The hyperfine field rests on the calculated magnetic order, leaves out its orbital and dipolar parts, and isn't given as a value. At Sb in Pd₂MnSb it was 15% too large (Phys. Rev. C 13, OSTI 7362589).", "The isomer shift is against CaSnO₃ or SnO₂, from the density at the nucleus by a straight line that is fitted to the measured shifts of 27 sites. How well it ranks similar crystals hasn't been tested.", "Spin–orbit coupling is left out, which can move the gradients at and beside Sn. In our tests it moved some heavy elements' by next to nothing, and Bi's in Bi₂Se₃ by over half.", "The gradients are those of the magnetic state, whose order, uneven filling of the orbitals or slight distortion can give a site a gradient or an asymmetry that the structure's symmetry forbids.", "The remaining notes are on the crystal's structure and ground state.", "r²SCAN+U can choose the wrong magnetic order, or give one to a crystal that really has none.", "With a U, an order of the d orbitals can distort a crystal far more than it really does."], "caution": "The crystal's structure or ground state is in some doubt; see the notes after the results.", "structure": {"cell": {"a": 8.433, "b": 8.455, "c": 8.469, "alpha": 61.03, "beta": 61.09, "gamma": 61.21}, "sites": [["Co", "1a", 0, 0, 0], ["Co", "1a", 0.4946, 0.4952, 0.4966], ["Fe", "1a", 0.1445, 0.147, 0.1449], ["Fe", "1a", 0.353, 0.3553, 0.354], ["Fe", "1a", 0.8541, 0.8558, 0.8533], ["Sn", "1a", 0.6424, 0.6426, 0.6405], ["P", "1a", 0.0466, 0.4504, 0.7514], ["P", "1a", 0.2453, 0.957, 0.546], ["P", "1a", 0.449, 0.7521, 0.0464], ["P", "1a", 0.5467, 0.2464, 0.9568], ["P", "1a", 0.7508, 0.0502, 0.4494], ["P", "1a", 0.9569, 0.5486, 0.2448], ["O", "1a", 0.0004, 0.3933, 0.1751], ["O", "1a", 0.0609, 0.2518, 0.9092], ["O", "1a", 0.089, 0.941, 0.7455], ["O", "1a", 0.1075, 0.5087, 0.3193], ["O", "1a", 0.1761, 0.9976, 0.3913], ["O", "1a", 0.2426, 0.439, 0.592], ["O", "1a", 0.2488, 0.9076, 0.0612], ["O", "1a", 0.319, 0.1093, 0.5035], ["O", "1a", 0.3939, 0.173, 0.998], ["O", "1a", 0.4037, 0.7555, 0.5598], ["O", "1a", 0.4373, 0.5935, 0.2418], ["O", "1a", 0.4867, 0.6831, 0.8914], ["O", "1a", 0.5011, 0.3211, 0.1088], ["O", "1a", 0.5584, 0.405, 0.7557], ["O", "1a", 0.5916, 0.2458, 0.4351], ["O", "1a", 0.6052, 0.8249, 0.9974], ["O", "1a", 0.6826, 0.8942, 0.4854], ["O", "1a", 0.7477, 0.0928, 0.94], ["O", "1a", 0.7548, 0.5604, 0.4033], ["O", "1a", 0.8182, 0.003, 0.608], ["O", "1a", 0.8925, 0.4825, 0.6829], ["O", "1a", 0.9093, 0.063, 0.2513], ["O", "1a", 0.9401, 0.7485, 0.0889], ["O", "1a", 0.9948, 0.6102, 0.819]], "relaxed_in": "r²SCAN+U (U = 2.3 eV on Co and 2.5 eV on Fe)", "starting_structure": "a calculated one from the Alexandria database"}, "values": {"sites": {"Sn": {"isomer_shift_mm_per_s": -0.24, "quadrupole_splitting_mm_per_s": -0.14, "Vzz_1e21_V_per_m2": 1.56, "asymmetry": 0.62, "Vzz_axis": "at 59° to its shortest bond (to O)", "contact_hyperfine_field_T": null}}}, "ground_state": {"method": "r²SCAN+U", "program": "dft", "energy_above_hull_meV_per_atom": 46, "magnetic_order": "ferrimagnetic", "kind_of_order_is_decided_in_this_method": false}, "notes_on_the_results": {"notes": ["At Sn the calculation gives a contact hyperfine field of −5.7 T, counted as positive along the crystal's net spin moment.", "By Löwdin's projections, Sn's valence shell holds 0.75 s and 1.39 p electrons, of which the p orbital along the axis of Vzz holds 0.47 electrons, and the two across it 0.46 each on average. These counts move charge from anions to cations, so they compare only between sites with like neighbours, and to about 0.03 electron. In our tests an imbalance of under 0.2 electron followed the gradient poorly. In a few test crystals an s electron was worth about +3.6 mm/s of shift, and a p electron −0.4.", "The remaining notes are on the crystal's structure and ground state.", "The crystal's structure is within 0.1 Å of space group R3.", "The crystal's relaxation began in space group R3 with 36 atoms in the primitive cell, and didn't keep that symmetry.", "The magnetic order is undecided, since the lowest states are too close to rank with confidence.", "The electrons with a U may settle in several states, and this is the lowest that a search found in this cell.", "The ground state's Fermi level lies about 0.1 eV below a gap of about 2.4 eV, with 1 hole between them for every 36 atoms. A functional without exact exchange, or a high symmetry, can spread out a carrier that the real crystal traps.", "The crystal comes out as a metal with its U, which suits insulators: a U favours moments, and an order of charges or orbitals that would open a gap can be missed."]}, "run_times": {"this_property": ["r²SCAN single point, 3 runs (36 atoms, spin-polarised): from 1.7 min (3×3×3 k-mesh) to 12 min (6×6×6 k-mesh) on 16 vCPUs (AMD EPYC), summing to 24 min.", "r²SCAN single point with electric field gradients, 2 runs (36 atoms, spin-polarised): 6.1 min (5×5×5 k-mesh) and 9.3 min (6×6×6 k-mesh) on 16 vCPUs (AMD EPYC).", "Together these used 10 vCPU-hours."]}}